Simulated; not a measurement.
{"material": "amorphous SiO₂/largely crystalline HfO₂ with an oxide layer of 50% Be and 50% Y", "family": "dipole layers between amorphous silica and largely crystalline hafnia", "design": {"dopant": "Be", "codopant": "Y", "share": 50}, "added_cations_1e14_per_cm2": {"Be": 3.63, "Y": 3.63}, "method": "Learned potentials made this structure. NEP89 quenched the two films, and PET-MAD relaxed them, and then, with every mass set to 25 u, melted the middle of the stack at 5000 K, held it at 3200 K for 4.5 ps, cooled it to 1400 K in 9 ps and then to 100 K, and relaxed it. r²SCAN at 500 eV (PAW, Γ point, dipole correction) then relaxed it for up to 12 steps, towards 0.12 eV/Å. Atoms tagged 0 stayed where the potentials put them, and those tagged 2 moved as one body. The undoped stacks' and crystalline oxides' values were calculated beforehand in the DFT code, with the same PAW files. A threshold shift is the vacuum step of a blank, which is the same stack with a layer of HfO₂, less this stack's.", "check_against_measurements": "This method missed its check: for six elements, differences between mean shifts were 0.32 V off, where 0.25 was allowed and predicting no change gives 0.44. That supports a large change's direction, and not its size. The other quantities are unchecked. No measured shift was compared for Be. Measured with Y alone, in other stacks: −0.14 V for 0.1 nm of its oxide, and −0.22 V for 0.7 nm (Zheng et al., IEEE Transactions on Electron Devices, 2022).", "limits": "There is no silicon channel, gate metal or fixed charge, and the layer was put at the interface by hand. The potentials have no explicit long-range electrostatics. PET-MAD's energies favour large dipoles more than r²SCAN's do, so it probably exaggerates differences between layers. The slab's free faces can set its gap. The melt's height is fixed by an assumed volume for each oxide, which the added thickness mostly repeats.", "note": "This is one small glass. Its step scatters from glass to glass by 0.6 to 1.2 V, depending on the layer, so only the mean of many is a prediction. A state's shares are as the DFT code divides it among the atoms, and another division would give other shares.", "zero_of_the_shifts": "The blank only adds HfO₂ to HfO₂, which should shift nothing, yet its vacuum step lies 0.26 ± 0.05 V from that of the stack with no layer, for an unknown cause. So the zero of these shifts is unsure by about that much, and those from the blank were mostly more negative than the measured ones. This layer's mean shift is negative from the blank and positive from the stack with no layer, so the calculation doesn't show which way it moves a threshold.", "threshold_shift_of_all_cells_V": {"mean": -0.148, "standard_error": 0.07, "cells": 128, "mean_from_the_stack_with_no_layer": 0.117}, "r2SCAN": {"vacuum_step_hafnia_less_silica_eV": -2.238, "slab_gap_eV": 4.389, "highest_filled_state_shares": {"Si": 0.01, "O": 0.95, "Hf": 0.03, "Y": 0.01, "Be": 0.0}, "lowest_empty_state_shares": {"Si": 0.0, "O": 0.39, "Hf": 0.61, "Y": 0.0, "Be": 0.0}, "threshold_shift_V": -0.067, "largest_force_left_eV_per_angstrom": 0.109, "dopants": {"Be": {"effective_coordination_number": 2.91, "oxygen_bond_angstrom": 1.538, "share_of_its_oxygens_on_Si": 0.75, "share_of_its_oxygens_on_Hf": 0.17}, "Y": {"effective_coordination_number": 4.4, "oxygen_bond_angstrom": 2.23, "share_of_its_oxygens_on_Si": 0.82, "share_of_its_oxygens_on_Hf": 0.29}}, "Si_O_Si_bridges": 36, "oxygens_on_one_Si": 24, "O_O_bonds": 0}, "structure_from_the_learned_potentials": {"cell_angstrom": [10.5, 10.5, 29.0], "elements": "Si O Si Si Si O O Si O O Si O O O O O Si O Si O O O O Si O Si Si O O O O Si O O O Si Si Si O O O Si Si Si Si O Si O O O O O O Si O O Si O O O O O O O O O Si O O Si O O Hf Hf O O O O Hf O Hf O O O O O O O Hf O O O O Hf Hf O O O Hf Hf O O Hf Hf O O O Hf O O O O O O O Hf Hf O Hf O O O O O O O O Hf O Hf O Hf Hf O O Hf O Hf O Hf O Hf Hf O O Y Y Y Be Be O O O Be O O Y O O O O Be", "tags": "000101000001100001110101011000110100001110110110101011000011010011101011212221211122111211212222122122212211221122212211112211121211211221221111111111111111111111", "positions_angstrom": [[4.517, 4.554, 6.431], [3.075, 4.313, 7.124], [4.161, 9.939, 6.448], [6.912, 9.601, 14.42], [8.043, 7.101, 6.514], [4.051, 0.608, 10.504], [4.951, 3.144, 5.775], [3.866, 0.668, 8.929], [1.1, 3.578, 8.791], [8.564, 9.489, 8.88], [5.426, 1.963, 6.792], [10.256, 8.61, 10.871], [8.885, 1.862, 15.214], [9.339, 2.092, 8.519], [1.422, 2.11, 6.684], [8.844, 5.83, 5.917], [1.598, 0.598, 7.265], [8.095, 10.474, 13.576], [4.383, 0.144, 15.678], [8.877, 0.256, 11.126], [9.036, 8.365, 6.576], [10.442, 4.072, 13.749], [6.899, 2.22, 7.357], [10.36, 7.42, 15.011], [2.257, 0.732, 8.743], [4.691, 5.264, 13.714], [8.806, 9.245, 10.463], [7.51, 6.721, 8.012], [4.508, 1.939, 8.146], [8.569, 0.456, 6.623], [6.214, 2.658, 14.305], [9.592, 2.062, 16.637], [5.689, 4.797, 7.538], [4.082, 1.496, 12.888], [2.621, 10.382, 6.229], [6.006, 6.187, 8.31], [9.541, 4.578, 6.633], [8.461, 1.982, 7.138], [3.856, 3.825, 13.949], [5.794, 6.071, 9.895], [9.098, 6.443, 15.163], [9.264, 9.726, 7.412], [4.686, 2.396, 14.124], [2.683, 6.274, 15.764], [1.624, 3.633, 7.238], [1.94, 8.514, 12.275], [0.468, 7.926, 12.151], [5.227, 0.574, 5.977], [2.638, 4.676, 16.254], [0.638, 4.596, 6.374], [3.932, 1.747, 15.474], [5.017, 7.252, 7.59], [0.241, 6.365, 12.26], [7.832, 0.868, 12.171], [9.304, 4.631, 8.266], [4.519, 5.859, 5.44], [5.155, 7.275, 5.963], [0.322, 10.137, 7.457], [10.235, 8.46, 13.678], [5.603, 0.009, 14.613], [6.736, 7.377, 5.579], [10.388, 0.645, 16.726], [4.384, 8.617, 5.542], [4.37, 9.854, 8.088], [7.678, 8.316, 11.073], [9.553, 3.634, 10.665], [8.134, 3.72, 11.463], [8.979, 3.137, 6.116], [2.0, 9.934, 18.02], [10.008, 3.449, 9.152], [8.412, 5.038, 12.43], [10.421, 8.673, 16.085], [3.661, 2.877, 22.04], [0.711, 3.986, 18.484], [8.904, 1.466, 21.554], [3.663, 1.505, 23.514], [1.914, 3.995, 21.737], [0.161, 0.239, 19.589], [0.162, 2.88, 22.035], [7.161, 2.543, 19.929], [5.312, 1.312, 19.482], [4.967, 10.211, 17.144], [5.41, 1.466, 21.554], [3.659, 6.764, 23.485], [3.797, 0.016, 19.553], [8.602, 2.289, 17.904], [8.811, 9.852, 18.304], [1.916, 9.252, 21.726], [5.536, 6.615, 19.451], [6.829, 0.051, 19.236], [7.162, 4.325, 23.558], [0.085, 3.336, 16.558], [3.658, 4.322, 23.56], [0.164, 8.135, 22.006], [5.41, 5.473, 23.124], [8.91, 3.992, 21.743], [8.205, 7.311, 17.547], [3.667, 9.561, 23.544], [8.914, 0.21, 23.132], [0.163, 9.23, 18.124], [5.409, 3.993, 21.748], [0.164, 4.325, 23.552], [7.164, 8.131, 22.01], [3.639, 3.745, 17.965], [0.161, 6.765, 23.478], [5.407, 6.72, 21.532], [3.683, 2.64, 19.876], [8.831, 6.69, 19.426], [5.419, 9.249, 21.729], [1.914, 6.724, 21.528], [2.1, 2.35, 17.869], [5.186, 5.042, 18.214], [7.159, 1.507, 23.515], [0.166, 9.562, 23.544], [0.163, 1.506, 23.505], [8.713, 1.008, 19.529], [3.666, 8.132, 22.007], [7.159, 6.765, 23.486], [6.985, 3.887, 18.257], [3.845, 7.776, 19.816], [7.125, 7.937, 19.841], [6.587, 8.216, 13.778], [8.906, 6.721, 21.528], [7.168, 9.562, 23.549], [7.731, 4.71, 16.599], [0.856, 0.86, 14.022], [0.215, 2.723, 19.897], [1.913, 5.473, 23.116], [5.448, 2.552, 17.874], [7.159, 2.879, 22.041], [7.231, 5.338, 19.615], [7.044, 9.072, 17.744], [8.911, 5.473, 23.118], [9.744, 5.239, 18.525], [5.486, 7.794, 17.801], [5.416, 0.211, 23.133], [1.917, 1.468, 21.552], [9.845, 10.427, 14.873], [8.914, 9.25, 21.726], [1.917, 0.211, 23.13], [3.761, 6.329, 14.538], [2.026, 1.084, 19.438], [3.659, 8.777, 18.117], [6.231, 5.374, 14.152], [6.68, 3.835, 10.849], [2.588, 10.274, 13.156], [6.834, 6.813, 12.232], [7.941, 3.93, 14.487], [4.923, 1.054, 11.615], [5.542, 4.892, 10.821], [1.22, 6.564, 15.086], [4.825, 5.497, 12.1], [3.176, 9.75, 15.152], [8.311, 6.172, 16.47], [8.246, 2.426, 12.474], [2.37, 4.867, 18.933], [1.467, 3.212, 14.79], [6.343, 0.705, 11.764], [10.464, 7.919, 19.623], [2.876, 7.314, 16.974], [7.71, 9.574, 15.848], [10.051, 5.148, 12.755]]}, "structure_after_r2SCAN": {"cell_angstrom": [10.5, 10.5, 29.0], "elements": "Si O Si Si Si O O Si O O Si O O O O O Si O Si O O O O Si O Si Si O O O O Si O O O Si Si Si O O O Si Si Si Si O Si O O O O O O Si O O Si O O O O O O O O O Si O O Si O O Hf Hf O O O O Hf O Hf O O O O O O O Hf O O O O Hf Hf O O O Hf Hf O O Hf Hf O O O Hf O O O O O O O Hf Hf O Hf O O O O O O O O Hf O Hf O Hf Hf O O Hf O Hf O Hf O Hf Hf O O Y Y Y Be Be O O O Be O O Y O O O O Be", "tags": "000101000001100001110101011000110100001110110110101011000011010011101011212221211122111211212222122122212211221122212211112211121211211221221111111111111111111111", "positions_angstrom": [[4.517, 4.554, 6.431], [3.075, 4.313, 7.124], [4.161, 9.939, 6.448], [7.014, 9.628, 14.436], [8.043, 7.101, 6.514], [4.099, 0.634, 10.506], [4.951, 3.144, 5.775], [3.866, 0.668, 8.929], [1.1, 3.578, 8.791], [8.564, 9.489, 8.88], [5.426, 1.963, 6.792], [10.317, 8.636, 10.876], [8.962, 1.886, 15.26], [9.339, 2.092, 8.519], [1.422, 2.11, 6.684], [8.844, 5.83, 5.917], [1.598, 0.598, 7.265], [8.191, 10.5, 13.586], [4.475, 0.166, 15.672], [8.952, 0.285, 11.119], [9.036, 8.365, 6.576], [10.596, 4.108, 13.786], [6.899, 2.22, 7.357], [10.463, 7.465, 15.055], [2.257, 0.732, 8.743], [4.782, 5.316, 13.764], [8.867, 9.27, 10.461], [7.51, 6.721, 8.012], [4.508, 1.939, 8.146], [8.569, 0.456, 6.623], [6.315, 2.705, 14.35], [9.683, 2.084, 16.676], [5.689, 4.797, 7.538], [4.196, 1.562, 12.89], [2.621, 10.382, 6.229], [6.006, 6.187, 8.31], [9.541, 4.578, 6.633], [8.461, 1.982, 7.138], [3.958, 3.871, 13.996], [5.801, 6.08, 9.895], [9.207, 6.481, 15.235], [9.264, 9.726, 7.412], [4.79, 2.439, 14.144], [2.784, 6.31, 15.826], [1.624, 3.633, 7.238], [2.009, 8.574, 12.278], [0.542, 7.968, 12.162], [5.227, 0.574, 5.977], [2.752, 4.714, 16.32], [0.638, 4.596, 6.374], [4.029, 1.773, 15.483], [5.017, 7.252, 7.59], [0.343, 6.403, 12.276], [7.918, 0.894, 12.18], [9.304, 4.631, 8.266], [4.519, 5.859, 5.44], [5.155, 7.275, 5.963], [0.322, 10.137, 7.457], [10.323, 8.486, 13.71], [5.717, 0.054, 14.632], [6.736, 7.377, 5.579], [10.489, 0.676, 16.764], [4.384, 8.617, 5.542], [4.37, 9.854, 8.088], [7.753, 8.348, 11.108], [9.588, 3.654, 10.67], [8.215, 3.759, 11.532], [8.979, 3.137, 6.116], [2.087, 9.95, 18.106], [10.008, 3.449, 9.152], [8.539, 5.058, 12.508], [10.522, 8.722, 16.121], [3.757, 2.892, 22.124], [0.747, 3.969, 18.539], [9.0, 1.481, 21.639], [3.759, 1.519, 23.598], [2.01, 4.009, 21.822], [0.256, 0.248, 19.651], [0.258, 2.895, 22.119], [7.264, 2.585, 20.006], [5.418, 1.368, 19.56], [5.039, 10.226, 17.142], [5.506, 1.481, 21.638], [3.755, 6.779, 23.569], [3.911, 0.062, 19.598], [8.709, 2.327, 17.956], [8.91, 9.921, 18.338], [2.012, 9.266, 21.81], [5.632, 6.673, 19.542], [6.918, 0.101, 19.269], [7.258, 4.34, 23.642], [0.179, 3.359, 16.593], [3.754, 4.337, 23.644], [0.261, 8.149, 22.09], [5.506, 5.487, 23.208], [9.006, 4.006, 21.827], [8.336, 7.357, 17.624], [3.763, 9.575, 23.628], [9.01, 0.225, 23.216], [0.247, 9.25, 18.18], [5.505, 4.007, 21.832], [0.26, 4.34, 23.637], [7.26, 8.146, 22.094], [3.708, 3.799, 18.063], [0.257, 6.779, 23.562], [5.503, 6.734, 21.616], [3.777, 2.679, 19.963], [8.921, 6.716, 19.509], [5.515, 9.264, 21.813], [2.01, 6.739, 21.612], [2.186, 2.372, 17.955], [5.251, 5.082, 18.35], [7.255, 1.521, 23.6], [0.262, 9.577, 23.628], [0.26, 1.52, 23.589], [8.825, 1.052, 19.588], [3.762, 8.147, 22.092], [7.255, 6.78, 23.571], [7.079, 3.944, 18.345], [3.94, 7.823, 19.892], [7.24, 7.971, 19.933], [6.67, 8.251, 13.783], [9.002, 6.736, 21.613], [7.264, 9.576, 23.633], [7.798, 4.773, 16.672], [0.957, 0.894, 14.059], [0.276, 2.722, 19.975], [2.009, 5.487, 23.201], [5.54, 2.609, 17.952], [7.255, 2.893, 22.125], [7.31, 5.384, 19.708], [7.162, 9.12, 17.775], [9.007, 5.487, 23.203], [9.761, 5.202, 18.629], [5.602, 7.847, 17.896], [5.513, 0.225, 23.217], [2.013, 1.483, 21.637], [9.945, 10.461, 14.903], [9.01, 9.264, 21.811], [2.013, 0.225, 23.214], [3.867, 6.371, 14.611], [2.122, 1.096, 19.513], [3.765, 8.818, 18.179], [6.327, 5.417, 14.19], [6.745, 3.933, 10.971], [2.673, 10.336, 13.128], [6.921, 6.837, 12.248], [8.024, 3.982, 14.561], [5.002, 1.094, 11.603], [5.578, 4.951, 10.874], [1.326, 6.614, 15.146], [4.884, 5.565, 12.155], [3.274, 9.783, 15.117], [8.42, 6.217, 16.543], [8.337, 2.446, 12.51], [2.38, 4.879, 18.997], [1.59, 3.221, 14.828], [6.428, 0.751, 11.759], [10.551, 7.942, 19.686], [2.987, 7.352, 17.034], [7.806, 9.578, 15.868], [10.169, 5.185, 12.806]]}, "run_times": ["melt and quench of 2 cells with the learned potential PET-MAD, 64 runs (162 atoms): 2,547 to 5,842 s each on 4 vCPUs (AMD EPYC, Intel Xeon).", "r²SCAN relaxation, 128 runs (162 atoms): 96 to 943 s each on 16 vCPUs (AMD EPYC, Intel Xeon).", "HSE06 single point, 4 runs (162 atoms): 410 to 901 s each on 16 vCPUs (AMD EPYC, Intel Xeon)."]}